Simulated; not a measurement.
{"formula": "ThPS", "space_group": "P4/nmm", "property": "Bader charges", "method": {"name": "r²SCAN, with Bader's analysis of the density", "program": "our DFT code", "known_error": "In our tests on over 100 crystals, our DFT code's and VASP's mean charges of an element differed by 0.01 e in the median, and by about 0.3 e at most, in perchlorates, where our DFT code's match a calculation with all the electrons."}, "notes": ["A Bader charge is not an oxidation state: in a salt it's usually smaller, and in an alloy it also counts how the atoms share the space.", "Our own script averages the atoms' charges, and gives any maximum of the density on a bond between two like atoms of a non-metal or metalloid to those atoms.", "Electrons between the atoms, as in an electride, count as an atom's unless the density has a maximum there.", "The values leave out spin–orbit coupling.", "The remaining notes are on the crystal's structure and ground state.", "A real form can lie above another if it is made at high pressure or temperature. DFT can also misrank two forms, as r²SCAN puts rutile above anatase, and hcp Co above bcc."], "caution": "The crystal's structure or ground state is in some doubt; see the notes after the results.", "values": {"mean_charges_e": {"Th": 2.14, "P": -0.84, "S": -1.3}, "mean_basin_volumes_Å3": {"Th": 20.0, "P": 20.6, "S": 24.3}}, "structure": {"origin_choice": 2, "cell": {"a": 3.972, "c": 8.223}, "sites": [["Th", "2c", 0.25, 0.25, 0.266], ["P", "2a", 0.75, 0.25, 0], ["S", "2c", 0.25, 0.25, 0.6316]], "relaxed_in": "r²SCAN", "starting_structure": "a calculated one from the Materials Project"}, "ground_state": {"method": "r²SCAN", "program": "our DFT code", "energy_above_hull_meV_per_atom": 30, "magnetic_order": "none"}, "notes_on_the_results": {"notes": ["The remaining notes are on the crystal's structure and ground state.", "Another structure of this formula, one built by analogy with a form of PaPS, in space group I4/mmm, lies 9 meV per atom below the crystal."]}, "run_times": {"this_property": ["Our DFT code, r²SCAN single point with Bader charges (6 atoms, 648 k-points): 11 s on 4 vCPUs (AMD EPYC)."]}}